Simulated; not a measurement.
{"formula": "Mg2NiAuN", "space_group": "P4/mmm", "property": "magnetic ground state among collinear orders", "method": {"name": "r²SCAN", "program": "dft", "known_error": "On metals of V to Ni other than oxides and halides in our tests, it told rightly whether a magnet has a net moment or is an antiferromagnet in 82 of 96, made strong magnets' net moments 14% too large on average, and gave moments to 13 of 22 that have no magnetic order. Its competing phases and elements may have used any of our builds. Put on one zero, their energies agreed within 0.13 meV per atom in nine of ten, but about one magnetic run in fifty ended in another state."}, "notes": ["The moments are spins alone, and a site's is that within a sphere whose radius is about 0.4 of its atom's shortest bond.", "The values with spin–orbit coupling rest on a further run, with no atom moved and the spins started along c. All the others leave it out.", "Plain r²SCAN's moments in the antiferromagnetic metals that we tested were about right where the measured ones are large, but 1 to 2 μB too high where those are about 2 μB or less. Plain r²SCAN also gives moments, small or large, to many metals that have no magnetic order."], "caution": "Some of these results are doubtful; see the notes after them.", "structure": {"cell": {"a": 4.332, "c": 3.654}, "sites": [["Mg", "2e", 0, 0.5, 0.5], ["Ni", "1a", 0, 0, 0], ["Au", "1c", 0.5, 0.5, 0], ["N", "1b", 0, 0, 0.5]], "relaxed_in": "r²SCAN", "starting_structure": "a calculated one from the Alexandria database"}, "values": {"magnetic_order": "antiferromagnetic", "kind_of_order_is_decided_in_this_method": true, "net_moment_μB_per_formula_unit": 0.0, "site_moments_μB": {"Ni": [0.46, -0.46], "N": [0.17, -0.17]}, "with_spin_orbit": {"sizes_of_spin_moments_μB": {"Ni": 0.5, "N": 0.19}}, "without_it_on_the_same_k_points": {"sizes_of_spin_moments_μB": {"Ni": 0.49, "N": 0.18}}, "list_of_orders": [{"order": "the ground state's order (spins opposed in half of the Ni–Ni pairs at 4.33 Å)", "energy_meV_per_magnetic_atom": -17.1}, {"order": "spins opposed in all of the Ni–Ni pairs at 4.33 Å", "energy_meV_per_magnetic_atom": -11.9}, {"order": "parallel spins (0.3 μB on Ni)", "energy_meV_per_magnetic_atom": 0}, {"order": "no moments", "energy_meV_per_magnetic_atom": 19.4}]}, "ground_state": {"method": "r²SCAN", "program": "dft", "energy_above_hull_meV_per_atom": 109}, "notes_on_the_results": {"notes": ["By their coarse meshes of k-points, the list's energies can be several meV off.", "Spins are parallel out to 3.65 Å, and opposed in half of the Ni–Ni pairs at 4.33 Å and in half at 5.67 Å. The spins form alternating (100) layers, 4.3 Å apart. The pairs that N bridges at over 140° are Ni–N–Ni at 3.65 Å (180°), all parallel.", "This is the lowest state found from seven collinear starts. The list's distances and energies, per Ni, are from rougher runs with fewer k-points, on the structure relaxed from parallel spins. With the two compared states relaxed and with the full k-points, this state lies 18.4 meV per Ni below parallel spins."]}}